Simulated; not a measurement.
{"subject": "A step of wet etching: the Si–N bond of SiF₃–NHSiH₃, attacked in water by OH⁻, with 4 further water molecules", "context": "The cluster is a free molecule that stands for one site of silicon nitride, with no lattice to hold it. The etchant is met in TMAH, KOH and ammonia baths. Clusters and etchants are crossed systematically, so this needn't be a workable etch, and one step's rate isn't a film's etch rate.", "cluster_smiles": "F[Si:1](F)(F)[NH:2][SiH3]", "etchant_smiles": "[OH-:3]", "numbered_atoms": "1 is the centre, 2 leaves it, and 3 or an atom like it attacks. Protons on N, O, S and halogens are free to move, so the names are of the starting forms.", "total_charge": -1, "method": {"search": "A learned potential (OrbMol-v2), with a correction for the solvent that we fitted to DFT, searched at random for the complexes, intermediates and saddles, with protons passing directly or by way of the other molecules. It kept only paths on which the named etchant breaks the named bond, though a water may bind the centre too, and which leave the cluster's other bonds whole. So an attack by another of the molecules, on another bond or on a capping group may be faster. Most of that search ran on a quicker network that we taught to copy the potential, which then refined the lowest. All structures are closed shells, so no path by way of radicals, or of the solid's own electrons and holes, was searched.", "structures_and_vibrations": "B3LYP-D4 in PySCF, in a C-PCM continuum of water with SMD's radii (but at least 2 Å for metals), then converged the lowest candidates, followed each saddle downhill to both its ends by relaxations in short steps, and gave the vibrations, by differences of its forces. Its basis is def2-SVP on H to F, and def2-TZVP on heavier atoms without the main groups' f functions, with diffuse functions on N, chalcogens and halogens. Every structure, vibration and energy here is from DFT or beyond. ", "energies": "Final energies are single points by PySCF, in the def2-TZVPD basis with density fitting, in SMD's continuum of water at 25 °C, with SMD18's radii for Br and I and at least 2 Å for each metal. Elements past Kr have def2's scalar-relativistic core potentials, and there is no other relativity, no spin–orbit coupling and no counterpoise correction. The second continuum is C-PCM, with 1.2 times the van der Waals radii (1.32 Å for H, and at least 2.4 Å for metals) and no surface tensions. The values in a vacuum are on the same structures. There most ions with two or more negative charges don't bind their last electrons, which only the basis holds in. CCSD(T) is a composite estimate of its basis limit in a vacuum, with ωB97M-V's solvation energy added: Hartree–Fock in quadruple zeta, MP2's correlation extrapolated from triple and quadruple zeta (both by PySCF), and Psi4's DLPNO-CCSD(T) less its local MP2 in triple zeta, with its normal cut-offs, but for a tight one on pairs and looser ones on triples. The bases are jun-cc-pV(n+d)Z for H, B to F and Al to Cl, cc-pwCVnZ for the d block, and aug-cc-pwCVnZ less its highest diffuse shell for the heavier p block, with core potentials from Cu on. The d block's outer cores and the heavier p block's d shells are correlated, and other cores are frozen. On 14 small reactions of ours, the local approximation was 0.014 eV (0.6% of their mean size) from canonical CCSD(T) on average, and at most 0.04 eV (3%), and bound every complex a little too weakly.", "charges_and_bond_orders": "Charges, Wiberg's bond orders (both in intrinsic atomic orbitals) and frontier levels are ωB97M-V's in SMD. Atoms are numbered by their lines in that point's own structure, and angles are in degrees.", "free_energies": "A free energy adds to each method's energy the zero-point and thermal terms of a rigid rotor and harmonic oscillator, with Grimme's free-rotor entropy for soft modes, at 1 mol/L. Each state is the lowest arrangement that was found for it, with no symmetry number or entropy of conformers, so values are for one bond. Changes of conformer and of hydrogen bonds, the moves of protons away from an intermediate's centre or within the reactants' and products' complexes, and a metal's uptake of water are all taken to be fast.", "barriers_and_rates": "The barrier is the largest rise in free energy along the path, from the separate reactants, their complex, or any intermediate that is reached before that rise's top. B3LYP-D4, with estimated thermal terms, judges which minima off the path are so reached. But where such a minimum seemed deep enough to raise the barrier, and its way in lay within about 30 kJ/mol of that top, ωB97M-V at 25 °C settles it for all methods. Every method's barrier is along the path that is lowest by ωB97M-V, which needn't be its own lowest. Rates are Eyring's, with no tunnelling or recrossing. The continuum is that of pure water at 25 °C at every temperature, which is a rough stand-in for a hot or concentrated bath, and its own entropy is counted in the energy. Bringing molecules together costs a gas's entropy here, so a barrier from the separate reactants probably grows too fast with temperature, by roughly 15 kJ/mol in 100 K, and these rates give no reliable activation energy."}, "known_errors": "These calculations missed their check against measurements, in every method. On 31 measured rates of molecules in water, ωB97M-V's barriers are 13 kJ/mol (17%) off on average, which is over a hundredfold in rate. It orders 49 of 53 clearly different pairs of molecules' rates rightly, but its differences are about as far off as the measured ones are large. Against 19 etch rates of Si, Ge and their compounds, each taken as one site's barrier, it's 27 kJ/mol (30%) off, and orders only 16 of 21 clear pairs rightly, so it doesn't predict selectivities. Its 22 activation energies are 30 kJ/mol (51%) too low on average. No molecule tested an oxidation, fluoride's attack on Si, or any bond of Si or Ge but Si–O, and nothing tested HfO₂, ZrO₂, a low-k film or any III–V compound but AlN. For Si–N bonds, ωB97M-V's barriers are 38 kJ/mol (40%) too low on average against six etch rates of silicon nitride, and they wrongly make it faster than silica in dilute HF. Water's own path also runs in such a bath, so a barrier above water's doesn't mean that this etchant slows the step. In our own tests, three new searches in place of the one, with an earlier and less thorough way of following them up, moved 102 barriers by 4 kJ/mol (6%) on average, 13 of them by over 10, and by at most 26. Converging and vibrating the structures again in a triple-zeta basis on every atom moved 21 smaller cases' barriers by 1.2 kJ/mol (1.4%) on average, and by at most 4. The forces leave out the grid's response. Adding it, on a finer grid, moved 34 structures' free energies by 0.3 kJ/mol on average (0.4% of a typical barrier), and by at most 3.", "separate_reactants": {"about": "The zero of every level is the cluster alone at 1 mol/L, and the etchant together with its waters at 1 mol/L, each in the continuum. The etchant's waters are arranged as in a further search, for forms with fewer hydrogen bonds, whose softer vibrations lower the free energy. ", "cluster": {"centre": "Si2", "centre's_charge": 2.09, "centre's_neighbours": [{"atoms": "Si2–N5", "group": "NH(Si), which leaves", "length_ang": 1.665, "bond_order": 0.86, "charge": -1.22, "hydrogen_bonds_accepted": 0}, {"atoms": "Si2–F1", "group": "F", "length_ang": 1.595, "bond_order": 0.65, "charge": -0.57, "hydrogen_bonds_accepted": 0, "angle_from_the_leaving_atom": 115}, {"atoms": "Si2–F3", "group": "F", "length_ang": 1.59, "bond_order": 0.65, "charge": -0.57, "hydrogen_bonds_accepted": 0, "angle_from_the_leaving_atom": 111}, {"atoms": "Si2–F4", "group": "F", "length_ang": 1.592, "bond_order": 0.65, "charge": -0.57, "hydrogen_bonds_accepted": 0, "angle_from_the_leaving_atom": 113}], "highest_filled_eV": -10.574, "lowest_empty_eV": 0.729, "imaginary_modes_counted_as_real_per_cm": ["52i"]}, "etchant_with_its_waters": {"molecules": "OH⁻ + 4 H₂O", "highest_filled_eV": -9.997}}, "mechanism": "associative: the centre takes a new group, and the bond breaks afterwards", "lowest_path_found": [{"point": "the reactants' complex", "molecules": "Si₂H₃NF₃⁻ + 5 H₂O", "free_energy_at_25_C_kJ_per_mol": {"ωB97M-V": 12.6, "PBE0-D3(BJ)": 8.5, "r²SCAN-D4": 8.8, "LC-ωPBE-D3(BJ)": 19.4, "CCSD(T)": 15.8, "ωB97M-V in C-PCM": 6.3}, "energy_without_thermal_terms_by_ωB97M-V_kJ_per_mol": -59.5, "centre": "Si2", "centre's_charge": 1.98, "centre's_neighbours": [{"atoms": "Si2–N5", "group": "N(Si), which leaves", "length_ang": 1.617, "bond_order": 1.08, "charge": -1.4, "hydrogen_bonds_accepted": 2}, {"atoms": "Si2–F1", "group": "F", "length_ang": 1.615, "bond_order": 0.61, "charge": -0.59, "hydrogen_bonds_accepted": 0, "angle_from_the_leaving_atom": 116}, {"atoms": "Si2–F3", "group": "F", "length_ang": 1.619, "bond_order": 0.6, "charge": -0.58, "hydrogen_bonds_accepted": 0, "angle_from_the_leaving_atom": 115}, {"atoms": "Si2–F4", "group": "F", "length_ang": 1.615, "bond_order": 0.62, "charge": -0.59, "hydrogen_bonds_accepted": 0, "angle_from_the_leaving_atom": 118}]}, {"point": "saddle 1", "what": "Between the two ends of its descents, Si2–O10 forms and H22 moves from O10 to O8.", "unstable_mode_per_cm": "20i", "that_mode_mostly_changes": ["Si2–O10"], "free_energy_at_25_C_kJ_per_mol": {"ωB97M-V": 30.9, "PBE0-D3(BJ)": 29.7, "r²SCAN-D4": 25.6, "LC-ωPBE-D3(BJ)": 35.4, "CCSD(T)": 35.2, "ωB97M-V in C-PCM": 23.2}, "energy_without_thermal_terms_by_ωB97M-V_kJ_per_mol": -31.7, "centre": "Si2", "centre's_charge": 2.05, "centre's_neighbours": [{"atoms": "Si2–N5", "group": "NH(Si), which leaves", "length_ang": 1.659, "bond_order": 0.88, "charge": -1.24, "hydrogen_bonds_accepted": 0}, {"atoms": "Si2–F1", "group": "F", "length_ang": 1.595, "bond_order": 0.65, "charge": -0.57, "hydrogen_bonds_accepted": 0, "angle_from_the_leaving_atom": 115}, {"atoms": "Si2–F3", "group": "F", "length_ang": 1.605, "bond_order": 0.63, "charge": -0.58, "hydrogen_bonds_accepted": 0, "angle_from_the_leaving_atom": 109}, {"atoms": "Si2–F4", "group": "F", "length_ang": 1.597, "bond_order": 0.64, "charge": -0.57, "hydrogen_bonds_accepted": 0, "angle_from_the_leaving_atom": 118}, {"atoms": "Si2–O10", "group": "OH₂", "length_ang": 3.05, "bond_order": 0.05, "charge": -0.8, "hydrogen_bonds_accepted": 1, "angle_from_the_leaving_atom": 79}]}, {"point": "intermediate 1", "what": "an adduct", "molecules": "Si₂H₅NOF₃⁻ + 4 H₂O", "free_energy_at_25_C_kJ_per_mol": {"ωB97M-V": -68.7, "PBE0-D3(BJ)": -63.9, "r²SCAN-D4": -66.5, "LC-ωPBE-D3(BJ)": -65.6, "CCSD(T)": -59.4, "ωB97M-V in C-PCM": -75.2}, "energy_without_thermal_terms_by_ωB97M-V_kJ_per_mol": -153.3, "centre": "Si2", "centre's_charge": 1.95, "centre's_neighbours": [{"atoms": "Si2–N5", "group": "NH(Si), which leaves", "length_ang": 1.744, "bond_order": 0.72, "charge": -1.19, "hydrogen_bonds_accepted": 1}, {"atoms": "Si2–F1", "group": "F", "length_ang": 1.651, "bond_order": 0.58, "charge": -0.61, "hydrogen_bonds_accepted": 0, "angle_from_the_leaving_atom": 120}, {"atoms": "Si2–F3", "group": "F", "length_ang": 1.708, "bond_order": 0.49, "charge": -0.66, "hydrogen_bonds_accepted": 0, "angle_from_the_leaving_atom": 91}, {"atoms": "Si2–F4", "group": "F", "length_ang": 1.729, "bond_order": 0.47, "charge": -0.65, "hydrogen_bonds_accepted": 0, "angle_from_the_leaving_atom": 89}, {"atoms": "Si2–O9", "group": "OH", "length_ang": 1.671, "bond_order": 0.7, "charge": -0.9, "hydrogen_bonds_accepted": 1, "angle_from_the_leaving_atom": 124}]}, {"point": "saddle 2", "what": "Between the two ends of its descents, H19 moves from O10 to N5.", "unstable_mode_per_cm": "839i", "that_mode_mostly_changes": ["O10–H19", "N5–H19"], "free_energy_at_25_C_kJ_per_mol": {"ωB97M-V": -8.9, "PBE0-D3(BJ)": -13.8, "r²SCAN-D4": -20.9, "LC-ωPBE-D3(BJ)": -11.1, "CCSD(T)": -0.1, "ωB97M-V in C-PCM": -16.8}, "energy_without_thermal_terms_by_ωB97M-V_kJ_per_mol": -79.8, "centre": "Si2", "centre's_charge": 1.98, "centre's_neighbours": [{"atoms": "Si2–N5", "group": "NH₂(Si), which leaves", "length_ang": 1.894, "bond_order": 0.51, "charge": -1.04, "hydrogen_bonds_accepted": 0}, {"atoms": "Si2–F1", "group": "F", "length_ang": 1.645, "bond_order": 0.58, "charge": -0.61, "hydrogen_bonds_accepted": 0, "angle_from_the_leaving_atom": 90}, {"atoms": "Si2–F3", "group": "F", "length_ang": 1.653, "bond_order": 0.57, "charge": -0.6, "hydrogen_bonds_accepted": 0, "angle_from_the_leaving_atom": 86}, {"atoms": "Si2–F4", "group": "F", "length_ang": 1.688, "bond_order": 0.54, "charge": -0.64, "hydrogen_bonds_accepted": 0, "angle_from_the_leaving_atom": 174}, {"atoms": "Si2–O9", "group": "OH", "length_ang": 1.65, "bond_order": 0.74, "charge": -0.91, "hydrogen_bonds_accepted": 1, "angle_from_the_leaving_atom": 95}], "other_changing_bonds": [{"atoms": "N5–H19", "length_ang": 1.224, "bond_order": 0.5}, {"atoms": "O10–H19", "length_ang": 1.305, "bond_order": 0.35}]}, {"point": "intermediate 2", "what": "an adduct", "molecules": "Si₂H₆NOF₃ + OH⁻ + 3 H₂O", "free_energy_at_25_C_kJ_per_mol": {"ωB97M-V": -15.9, "PBE0-D3(BJ)": -19.8, "r²SCAN-D4": -24.9, "LC-ωPBE-D3(BJ)": -17.2, "CCSD(T)": -6.2, "ωB97M-V in C-PCM": -24.5}, "energy_without_thermal_terms_by_ωB97M-V_kJ_per_mol": -87.7, "centre": "Si2", "centre's_charge": 1.98, "centre's_neighbours": [{"atoms": "Si2–N5", "group": "NH₂(Si), which leaves", "length_ang": 1.968, "bond_order": 0.44, "charge": -0.96, "hydrogen_bonds_accepted": 0}, {"atoms": "Si2–F1", "group": "F", "length_ang": 1.643, "bond_order": 0.57, "charge": -0.61, "hydrogen_bonds_accepted": 0, "angle_from_the_leaving_atom": 86}, {"atoms": "Si2–F3", "group": "F", "length_ang": 1.648, "bond_order": 0.57, "charge": -0.6, "hydrogen_bonds_accepted": 0, "angle_from_the_leaving_atom": 86}, {"atoms": "Si2–F4", "group": "F", "length_ang": 1.684, "bond_order": 0.54, "charge": -0.64, "hydrogen_bonds_accepted": 0, "angle_from_the_leaving_atom": 172}, {"atoms": "Si2–O9", "group": "OH", "length_ang": 1.617, "bond_order": 0.83, "charge": -0.98, "hydrogen_bonds_accepted": 0, "angle_from_the_leaving_atom": 94}]}, {"point": "saddle 3", "what": "Between the two ends of its descents, H20 moves from O9 to O10.", "unstable_mode_per_cm": "694i", "that_mode_mostly_changes": ["O10–H20", "O9–H20"], "free_energy_at_25_C_kJ_per_mol": {"ωB97M-V": -19.0, "PBE0-D3(BJ)": -22.6, "r²SCAN-D4": -28.4, "LC-ωPBE-D3(BJ)": -20.1, "CCSD(T)": -7.8, "ωB97M-V in C-PCM": -26.1}, "energy_without_thermal_terms_by_ωB97M-V_kJ_per_mol": -84.6, "note": "By ωB97M-V, with the thermal terms, it lies under a neighbouring minimum, and so is no barrier from that side.", "centre": "Si2", "centre's_charge": 1.96, "centre's_neighbours": [{"atoms": "Si2–N5", "group": "NH₂(Si), which leaves", "length_ang": 1.998, "bond_order": 0.41, "charge": -0.96, "hydrogen_bonds_accepted": 0}, {"atoms": "Si2–F1", "group": "F", "length_ang": 1.648, "bond_order": 0.57, "charge": -0.61, "hydrogen_bonds_accepted": 0, "angle_from_the_leaving_atom": 85}, {"atoms": "Si2–F3", "group": "F", "length_ang": 1.652, "bond_order": 0.56, "charge": -0.61, "hydrogen_bonds_accepted": 0, "angle_from_the_leaving_atom": 85}, {"atoms": "Si2–F4", "group": "F", "length_ang": 1.693, "bond_order": 0.53, "charge": -0.65, "hydrogen_bonds_accepted": 0, "angle_from_the_leaving_atom": 170}, {"atoms": "Si2–O9", "group": "OH", "length_ang": 1.6, "bond_order": 0.9, "charge": -1.04, "hydrogen_bonds_accepted": 0, "angle_from_the_leaving_atom": 94}], "other_changing_bonds": [{"atoms": "O9–H20", "length_ang": 1.176, "bond_order": 0.45}, {"atoms": "O10–H20", "length_ang": 1.243, "bond_order": 0.4}]}, {"point": "intermediate 3", "what": "an adduct", "molecules": "Si₂H₅NOF₃⁻ + 4 H₂O", "free_energy_at_25_C_kJ_per_mol": {"ωB97M-V": -33.4, "PBE0-D3(BJ)": -28.4, "r²SCAN-D4": -35.5, "LC-ωPBE-D3(BJ)": -29.9, "CCSD(T)": -25.1, "ωB97M-V in C-PCM": -35.8}, "energy_without_thermal_terms_by_ωB97M-V_kJ_per_mol": -113.6, "centre": "Si2", "centre's_charge": 1.96, "centre's_neighbours": [{"atoms": "Si2–N5", "group": "NH₂(Si), which leaves", "length_ang": 2.089, "bond_order": 0.35, "charge": -0.95, "hydrogen_bonds_accepted": 0}, {"atoms": "Si2–F1", "group": "F", "length_ang": 1.645, "bond_order": 0.57, "charge": -0.6, "hydrogen_bonds_accepted": 0, "angle_from_the_leaving_atom": 83}, {"atoms": "Si2–F3", "group": "F", "length_ang": 1.685, "bond_order": 0.54, "charge": -0.64, "hydrogen_bonds_accepted": 0, "angle_from_the_leaving_atom": 169}, {"atoms": "Si2–F4", "group": "F", "length_ang": 1.641, "bond_order": 0.58, "charge": -0.61, "hydrogen_bonds_accepted": 0, "angle_from_the_leaving_atom": 84}, {"atoms": "Si2–O7", "group": "O", "length_ang": 1.586, "bond_order": 0.92, "charge": -1.05, "hydrogen_bonds_accepted": 3, "angle_from_the_leaving_atom": 91}]}, {"point": "saddle 4", "what": "Between the two ends of its descents, Si2–N5 breaks.", "unstable_mode_per_cm": "173i", "that_mode_mostly_changes": ["Si2–N5"], "free_energy_at_25_C_kJ_per_mol": {"ωB97M-V": -36.6, "PBE0-D3(BJ)": -30.2, "r²SCAN-D4": -36.6, "LC-ωPBE-D3(BJ)": -31.0, "CCSD(T)": -28.5, "ωB97M-V in C-PCM": -39.7}, "energy_without_thermal_terms_by_ωB97M-V_kJ_per_mol": -109.4, "note": "By ωB97M-V, with the thermal terms, it lies under a neighbouring minimum, and so is no barrier from that side.", "centre": "Si2", "centre's_charge": 1.98, "centre's_neighbours": [{"atoms": "Si2–N5", "group": "NH₂(Si), which leaves", "length_ang": 2.315, "bond_order": 0.25, "charge": -0.96, "hydrogen_bonds_accepted": 0}, {"atoms": "Si2–F1", "group": "F", "length_ang": 1.629, "bond_order": 0.59, "charge": -0.59, "hydrogen_bonds_accepted": 0, "angle_from_the_leaving_atom": 81}, {"atoms": "Si2–F3", "group": "F", "length_ang": 1.627, "bond_order": 0.6, "charge": -0.6, "hydrogen_bonds_accepted": 0, "angle_from_the_leaving_atom": 80}, {"atoms": "Si2–F4", "group": "F", "length_ang": 1.664, "bond_order": 0.56, "charge": -0.63, "hydrogen_bonds_accepted": 0, "angle_from_the_leaving_atom": 169}, {"atoms": "Si2–O7", "group": "O", "length_ang": 1.576, "bond_order": 0.96, "charge": -1.05, "hydrogen_bonds_accepted": 3, "angle_from_the_leaving_atom": 88}]}, {"point": "the products' complex", "molecules": "SiH₂O₂F₃⁻ + SiH₅N + 3 H₂O", "free_energy_at_25_C_kJ_per_mol": {"ωB97M-V": -91.5, "PBE0-D3(BJ)": -84.9, "r²SCAN-D4": -90.3, "LC-ωPBE-D3(BJ)": -87.7, "CCSD(T)": -84.1, "ωB97M-V in C-PCM": -93.6}, "energy_without_thermal_terms_by_ωB97M-V_kJ_per_mol": -172.9, "centre": "Si2", "centre's_charge": 1.99, "centre's_neighbours": [{"atoms": "Si2–N5", "group": "NH₂(Si), which leaves", "length_ang": 4.449, "bond_order": 0, "charge": -1.0, "hydrogen_bonds_accepted": 1}, {"atoms": "Si2–F1", "group": "F", "length_ang": 1.647, "bond_order": 0.58, "charge": -0.61, "hydrogen_bonds_accepted": 0}, {"atoms": "Si2–F3", "group": "F", "length_ang": 1.697, "bond_order": 0.5, "charge": -0.66, "hydrogen_bonds_accepted": 0}, {"atoms": "Si2–F4", "group": "F", "length_ang": 1.718, "bond_order": 0.49, "charge": -0.66, "hydrogen_bonds_accepted": 0}, {"atoms": "Si2–O7", "group": "OH", "length_ang": 1.666, "bond_order": 0.7, "charge": -0.91, "hydrogen_bonds_accepted": 1}, {"atoms": "Si2–O9", "group": "OH", "length_ang": 1.68, "bond_order": 0.68, "charge": -0.89, "hydrogen_bonds_accepted": 1}]}], "barrier": {"at_25_C_kJ_per_mol": {"ωB97M-V": 59.9, "PBE0-D3(BJ)": 50.1, "r²SCAN-D4": 45.5, "LC-ωPBE-D3(BJ)": 54.5, "CCSD(T)": 59.3, "ωB97M-V in C-PCM": 58.3}, "range_over_the_methods_kJ_per_mol": 14.4, "that_range_as_percent_of_ωB97M-V's_barrier": 24, "by_ωB97M-V_it_runs": "from intermediate 1 to saddle 2", "its_parts_by_ωB97M-V_kJ_per_mol": {"energy_in_a_vacuum": 98.0, "the_continuum": -24.5, "zero_point_energy": -13.6, "thermal_enthalpy": -1.7, "minus_T_times_entropy": 1.7}, "the_same_rise_by_the_structures'_B3LYP-D4_kJ_per_mol": 55.0}, "rates": [{"celsius": 25, "barrier_by_ωB97M-V_kJ_per_mol": 59.9, "log10_of_the_rate_per_second_with_1_mol_per_L_of_etchant": {"ωB97M-V": 2.3, "PBE0-D3(BJ)": 4.0, "r²SCAN-D4": 4.8, "LC-ωPBE-D3(BJ)": 3.2, "CCSD(T)": 2.4, "ωB97M-V in C-PCM": 2.6}}, {"celsius": 80, "barrier_by_ωB97M-V_kJ_per_mol": 60.3, "log10_of_the_rate_per_second_with_1_mol_per_L_of_etchant": {"ωB97M-V": 3.9, "PBE0-D3(BJ)": 5.4, "r²SCAN-D4": 6.1, "LC-ωPBE-D3(BJ)": 4.7, "CCSD(T)": 4.0, "ωB97M-V in C-PCM": 4.2}}], "another_path": {"mechanism": "associative: the centre takes a new group, and the bond breaks afterwards", "points": ["the reactants' complex", {"point": "saddle 5", "what": "Between the two ends of its descents, Si2–O10 forms.", "unstable_mode_per_cm": "59i", "that_mode_mostly_changes": ["Si2–O10"], "free_energy_at_25_C_kJ_per_mol": {"ωB97M-V": 40.0, "PBE0-D3(BJ)": 38.3, "r²SCAN-D4": 33.9, "LC-ωPBE-D3(BJ)": 46.0, "CCSD(T)": 47.8, "ωB97M-V in C-PCM": 30.5}, "energy_without_thermal_terms_by_ωB97M-V_kJ_per_mol": -26.9, "centre": "Si2", "centre's_charge": 2.04, "centre's_neighbours": [{"atoms": "Si2–N5", "group": "NH(Si), which leaves", "length_ang": 1.661, "bond_order": 0.88, "charge": -1.24, "hydrogen_bonds_accepted": 0}, {"atoms": "Si2–F1", "group": "F", "length_ang": 1.596, "bond_order": 0.65, "charge": -0.57, "hydrogen_bonds_accepted": 0, "angle_from_the_leaving_atom": 116}, {"atoms": "Si2–F3", "group": "F", "length_ang": 1.616, "bond_order": 0.61, "charge": -0.59, "hydrogen_bonds_accepted": 0, "angle_from_the_leaving_atom": 108}, {"atoms": "Si2–F4", "group": "F", "length_ang": 1.601, "bond_order": 0.64, "charge": -0.58, "hydrogen_bonds_accepted": 0, "angle_from_the_leaving_atom": 119}, {"atoms": "Si2–O10", "group": "OH₂", "length_ang": 2.76, "bond_order": 0.09, "charge": -0.82, "hydrogen_bonds_accepted": 0, "angle_from_the_leaving_atom": 84}]}, {"point": "intermediate 4", "what": "an adduct", "molecules": "Si₂H₆NOF₃ + OH⁻ + 3 H₂O", "free_energy_at_25_C_kJ_per_mol": {"ωB97M-V": 7.1, "PBE0-D3(BJ)": 1.7, "r²SCAN-D4": -7.9, "LC-ωPBE-D3(BJ)": 5.5, "CCSD(T)": 19.9, "ωB97M-V in C-PCM": -0.1}, "energy_without_thermal_terms_by_ωB97M-V_kJ_per_mol": -62.2, "centre": "Si2", "centre's_charge": 1.97, "centre's_neighbours": [{"atoms": "Si2–N5", "group": "NH(Si), which leaves", "length_ang": 1.713, "bond_order": 0.8, "charge": -1.19, "hydrogen_bonds_accepted": 0}, {"atoms": "Si2–F1", "group": "F", "length_ang": 1.651, "bond_order": 0.58, "charge": -0.59, "hydrogen_bonds_accepted": 1, "angle_from_the_leaving_atom": 122}, {"atoms": "Si2–F3", "group": "F", "length_ang": 1.692, "bond_order": 0.51, "charge": -0.65, "hydrogen_bonds_accepted": 0, "angle_from_the_leaving_atom": 93}, {"atoms": "Si2–F4", "group": "F", "length_ang": 1.704, "bond_order": 0.49, "charge": -0.64, "hydrogen_bonds_accepted": 0, "angle_from_the_leaving_atom": 91}, {"atoms": "Si2–O9", "group": "OH₂", "length_ang": 1.725, "bond_order": 0.57, "charge": -0.75, "hydrogen_bonds_accepted": 0, "angle_from_the_leaving_atom": 125}], "imaginary_modes_counted_as_real_per_cm": ["73i", "23i"]}, {"point": "saddle 6", "what": "Between the two ends of its descents, H22 moves from O11 to O10 and H24 moves from O9 to O11.", "unstable_mode_per_cm": "620i", "that_mode_mostly_changes": ["O10–H22", "O11–H22", "O11–H24"], "free_energy_at_25_C_kJ_per_mol": {"ωB97M-V": 5.1, "PBE0-D3(BJ)": -0.5, "r²SCAN-D4": -9.2, "LC-ωPBE-D3(BJ)": 3.6, "CCSD(T)": 16.0, "ωB97M-V in C-PCM": -2.9}, "energy_without_thermal_terms_by_ωB97M-V_kJ_per_mol": -60.4, "note": "By ωB97M-V, with the thermal terms, it lies under a neighbouring minimum, and so is no barrier from that side.", "centre": "Si2", "centre's_charge": 1.97, "centre's_neighbours": [{"atoms": "Si2–N5", "group": "NH(Si), which leaves", "length_ang": 1.711, "bond_order": 0.79, "charge": -1.2, "hydrogen_bonds_accepted": 0}, {"atoms": "Si2–F1", "group": "F", "length_ang": 1.65, "bond_order": 0.57, "charge": -0.59, "hydrogen_bonds_accepted": 1, "angle_from_the_leaving_atom": 122}, {"atoms": "Si2–F3", "group": "F", "length_ang": 1.696, "bond_order": 0.51, "charge": -0.63, "hydrogen_bonds_accepted": 0, "angle_from_the_leaving_atom": 91}, {"atoms": "Si2–F4", "group": "F", "length_ang": 1.639, "bond_order": 0.59, "charge": -0.6, "hydrogen_bonds_accepted": 0, "angle_from_the_leaving_atom": 126}, {"atoms": "Si2–O9", "group": "OH₂", "length_ang": 1.811, "bond_order": 0.48, "charge": -0.76, "hydrogen_bonds_accepted": 0, "angle_from_the_leaving_atom": 91}], "other_changing_bonds": [{"atoms": "O9–H24", "length_ang": 1.094, "bond_order": 0.55}, {"atoms": "O10–H22", "length_ang": 1.307, "bond_order": 0.36}, {"atoms": "O11–H22", "length_ang": 1.135, "bond_order": 0.51}, {"atoms": "O11–H24", "length_ang": 1.372, "bond_order": 0.29}], "other_imaginary_modes_counted_as_real_per_cm": ["24i"]}, "intermediate 1", "saddle 2", "intermediate 2", "saddle 3", "intermediate 3", "saddle 4", "the products' complex"], "barrier_at_25_C_kJ_per_mol": {"ωB97M-V": 59.9, "PBE0-D3(BJ)": 50.1, "r²SCAN-D4": 45.5, "LC-ωPBE-D3(BJ)": 54.5, "CCSD(T)": 59.3, "ωB97M-V in C-PCM": 58.3}}, "net_reaction": {"about": "That bond's reaction with the neutral reagent, between separate molecules in the continuum with no explicit water, each at 1 mol/L but for water, which is pure. Against eight measured equilibria, ωB97M-V's net reactions are 28 kJ/mol (109%) too favourable for the four in which HF replaces a borate's OH, and 6 (47%) off on average for the rest.", "smiles": "F[Si](F)(F)N[SiH3] + O >> N[SiH3] + O[Si](F)(F)F", "free_energy_at_25_C_kJ_per_mol": {"ωB97M-V": -30.4, "PBE0-D3(BJ)": -28.5, "r²SCAN-D4": -34.3, "LC-ωPBE-D3(BJ)": -26.5, "CCSD(T)": -30.7, "ωB97M-V in C-PCM": -35.9}, "energy_without_thermal_terms_by_ωB97M-V_kJ_per_mol": -14.7}, "other_saddles_or_held_points": {"about": "These are the structures' own B3LYP-D4 energies, with no thermal terms, above the reactants' complex. None is on the paths above.", "list": [{"between": ["the products' complex", "an adduct"], "is_a_saddle": true, "energy_kJ_per_mol": -57.5, "changing_bonds_ang": ["Si–N 2.88"]}, {"between": ["intermediate 1", "an adduct"], "is_a_saddle": true, "energy_kJ_per_mol": -27.9, "changing_bonds_ang": ["Si–O 2.43"]}, {"between": ["an adduct", "an adduct"], "is_a_saddle": true, "energy_kJ_per_mol": -20.8, "changing_bonds_ang": ["O–H 1.05", "O–H 1.25", "O–H 1.18", "O–H 1.46"]}, {"between": ["an adduct", "an adduct"], "is_a_saddle": true, "energy_kJ_per_mol": -12.9, "changing_bonds_ang": ["N–H 1.29", "O–H 1.23"]}, {"between": ["an adduct", "an adduct"], "is_a_saddle": true, "energy_kJ_per_mol": -11.7, "changing_bonds_ang": ["N–H 1.27", "O–H 1.25"]}, {"between": ["intermediate 1", "an adduct"], "is_a_saddle": true, "energy_kJ_per_mol": -7.7, "changing_bonds_ang": ["Si–O 2.00", "N–H 1.28", "O–H 1.04", "O–H 1.24", "O–H 1.51"]}, {"between": ["the reactants' complex", "an adduct"], "is_a_saddle": true, "energy_kJ_per_mol": 36.6, "changing_bonds_ang": ["Si–O 2.29"]}, {"between": ["intermediate 1", "an adduct"], "is_a_saddle": true, "energy_kJ_per_mol": 41.0, "changing_bonds_ang": ["N–H 1.29", "O–H 1.02", "O–H 1.56", "O–H 1.23"]}]}, "starts_in_the_search": 7993, "doubts": ["Some of these results are doubtful; see the notes after them."], "series": ["Si–NHSiH₃, with NH₂ or F on the centre, in which what changes is the number of F groups on the centre", "Si–NHSiH₃, with OH or F on the centre, in which what changes is the number of F groups on the centre", "SiF–NHSiH₃, with F or NHSiH₃ on the centre, in which what changes is the number of NHSiH₃ groups on the centre", "SiF₃ bound to N, in which what changes is the group that leaves", "SiF₃ bound to SiH₃ through a bridge, in which what changes is the bridge", "SiF₃–NHSiH₃ with each etchant"], "structures_ang": {"the separate cluster": ["F -2.493 -0.786 0.443", "Si -0.960 -1.150 0.191", "F -0.866 -1.523 -1.352", "F -0.737 -2.488 1.025", "N 0.131 0.044 0.590", "Si 0.981 1.204 -0.412", "H 0.312 0.137 1.595", "H 0.671 2.580 0.040", "H 0.517 0.998 -1.800", "H 2.444 0.985 -0.320"], "the reactants' complex": ["F -2.425 -1.539 -0.032", "Si -0.948 -2.045 -0.449", "F -0.389 -2.573 0.976", "F -1.262 -3.427 -1.223", "N -0.017 -0.957 -1.198", "Si 0.708 -0.831 -2.721", "O 0.269 -0.329 2.915", "O -1.792 1.213 1.969", "O 1.893 0.050 0.654", "O 1.560 2.658 -0.058", "O -1.005 1.629 -0.601", "H 1.417 -0.052 1.510", "H 0.056 0.202 -3.581", "H 2.138 -0.417 -2.609", "H 0.698 -2.098 -3.512", "H 0.032 -1.243 2.694", "H -2.632 0.730 1.944", "H -1.558 1.373 1.015", "H 1.763 1.737 0.256", "H 1.257 -0.336 -0.004", "H -0.502 0.207 2.600", "H 1.601 3.211 0.737", "H -0.692 0.713 -0.832", "H -0.169 2.124 -0.449"], "saddle 1": ["F -2.162 1.420 -0.051", "Si -0.902 2.142 -0.711", "F -1.003 3.668 -0.225", "F -1.230 2.251 -2.270", "N 0.579 1.540 -0.265", "Si 2.009 2.388 0.249", "O 1.375 -0.526 2.439", "O 0.796 -1.242 -0.060", "O -2.881 -2.364 -0.533", "O -1.056 -0.696 -1.815", "O -0.672 -3.141 1.007", "H 0.678 0.492 -0.227", "H 3.171 1.504 0.000", "H 1.976 2.742 1.691", "H 2.148 3.643 -0.529", "H 0.746 0.183 2.635", "H 1.604 -1.587 -0.466", "H 1.164 -0.796 1.494", "H -2.202 -2.705 0.093", "H -2.351 -1.762 -1.103", "H -0.718 -0.808 -2.715", "H -0.297 -0.970 -1.202", "H -0.070 -2.428 0.610", "H -0.701 -2.945 1.955"], "intermediate 1": ["F -2.780 -1.953 -0.442", "Si -1.274 -1.286 -0.325", "F -0.603 -2.734 -0.934", "F -2.001 0.151 0.305", "N -0.364 -1.437 1.156", "Si -0.706 -0.597 2.637", "O 2.154 -0.074 0.324", "O 1.884 -0.818 -2.349", "O -0.727 -0.475 -1.679", "O 1.070 2.446 0.339", "O -0.678 2.262 -1.763", "H 0.128 -2.323 1.268", "H -2.119 -0.706 3.083", "H 0.147 -1.216 3.687", "H -0.357 0.843 2.561", "H 1.357 -0.560 0.632", "H 2.208 -0.309 -0.632", "H 2.110 -0.130 -2.992", "H -0.075 2.397 -0.988", "H 0.908 -0.723 -2.202", "H 1.494 1.549 0.345", "H 0.560 2.476 1.164", "H -0.832 0.508 -1.674", "H -1.503 2.707 -1.520"], "saddle 2": ["F 2.404 -1.942 0.732", "Si 0.975 -1.540 0.023", "F 0.978 -1.057 -1.557", "F 0.807 -3.132 -0.512", "N 1.288 0.277 0.457", "Si 2.579 1.138 -0.410", "O -2.706 -1.900 -0.751", "O -2.226 0.588 -1.911", "O -0.405 -1.670 0.918", "O -0.843 1.586 0.089", "O -1.613 0.359 2.262", "H 1.447 0.353 1.469", "H 3.682 0.226 -0.787", "H 3.101 2.202 0.480", "H 1.997 1.747 -1.625", "H -2.573 -1.035 -1.205", "H -1.622 0.499 -2.662", "H -1.676 1.012 -1.179", "H 0.271 0.930 0.263", "H -0.749 -0.914 1.460", "H -0.649 2.534 0.060", "H -1.394 0.976 1.497", "H -1.948 -1.946 -0.134", "H -1.124 0.709 3.022"], "intermediate 2": ["F 1.325 -2.394 -0.633", "Si 0.198 -1.543 -1.474", "F 0.702 -0.795 -2.853", "F -0.173 -2.923 -2.365", "N 0.903 0.035 -0.533", "Si 2.536 0.635 -0.971", "O 0.969 -0.597 2.306", "O -0.905 2.352 -0.791", "O -1.306 -1.359 -0.908", "O -2.257 0.531 0.453", "O -1.460 0.442 2.902", "H 0.882 -0.180 0.486", "H 3.399 -0.512 -1.319", "H 3.090 1.354 0.197", "H 2.386 1.555 -2.116", "H 0.912 -1.562 2.375", "H -1.232 2.417 -1.700", "H -1.533 1.701 -0.325", "H 0.246 0.829 -0.664", "H -1.667 -0.562 -0.331", "H -3.218 0.536 0.339", "H -1.838 0.474 1.950", "H 0.075 -0.266 2.589", "H -2.034 -0.168 3.388"], "saddle 3": ["F 1.304 -2.390 -0.578", "Si 0.165 -1.558 -1.431", "F 0.690 -0.844 -2.825", "F -0.192 -2.964 -2.301", "N 0.926 0.054 -0.526", "Si 2.552 0.623 -1.013", "O 1.000 -0.543 2.342", "O -0.890 2.431 -0.770", "O -1.309 -1.324 -0.857", "O -2.276 0.512 0.386", "O -1.521 0.328 2.892", "H 0.917 -0.146 0.494", "H 3.398 -0.541 -1.347", "H 3.147 1.370 0.119", "H 2.391 1.514 -2.179", "H 1.011 -1.509 2.416", "H -1.199 2.531 -1.683", "H -1.522 1.772 -0.350", "H 0.270 0.845 -0.657", "H -1.763 -0.425 -0.250", "H -3.232 0.484 0.240", "H -1.873 0.392 1.947", "H 0.081 -0.277 2.603", "H -2.075 -0.336 3.328"], "intermediate 3": ["F 0.563 -2.175 -1.890", "Si 1.302 -1.022 -0.978", "F 2.202 -2.201 -0.178", "F 2.662 -0.399 -1.651", "N 0.338 0.286 -2.290", "Si -1.415 0.008 -2.547", "O 0.590 -0.339 0.264", "O -0.841 1.158 3.192", "O 1.686 0.014 2.636", "O -0.896 1.810 0.439", "O -1.406 -1.427 1.736", "H 0.515 1.225 -1.919", "H -2.075 1.300 -2.840", "H -1.999 -0.603 -1.339", "H -1.533 -0.899 -3.708", "H 0.831 0.255 -3.190", "H -0.955 1.511 2.281", "H 0.062 0.770 3.158", "H 1.331 -0.185 1.717", "H 1.818 -0.852 3.048", "H -0.343 2.574 0.219", "H -0.297 1.009 0.321", "H -0.678 -1.116 1.137", "H -1.463 -0.701 2.383"], "saddle 4": ["F -0.163 -1.569 2.320", "Si -0.933 -1.641 0.887", "F -2.526 -1.922 1.056", "F -0.568 -3.247 0.654", "N -1.637 0.452 1.581", "Si -0.360 1.559 2.100", "O -0.345 -0.954 -0.404", "O -0.836 1.532 -1.310", "O -0.073 -2.310 -2.688", "O 2.244 -0.357 -0.614", "O 1.934 2.238 -1.444", "H -2.329 0.296 2.320", "H -0.741 2.973 1.864", "H -0.169 1.339 3.552", "H 0.893 1.266 1.379", "H -0.684 0.605 -0.986", "H 0.069 1.892 -1.406", "H -2.153 0.801 0.769", "H 0.301 -3.172 -2.459", "H -0.180 -1.840 -1.813", "H 2.592 -0.945 -1.301", "H 1.282 -0.616 -0.517", "H 2.253 2.318 -2.355", "H 2.130 1.302 -1.185"], "the products' complex": ["F -2.164 -3.109 -1.357", "Si -1.057 -1.954 -0.964", "F -0.176 -2.355 -2.358", "F -1.970 -1.620 0.452", "N 0.485 1.732 0.993", "Si 0.824 0.866 2.467", "O -1.275 -0.409 -1.546", "O 1.017 0.832 -2.399", "O 0.273 -2.386 -0.033", "O -2.160 1.597 0.090", "O 2.519 -0.749 -0.602", "H 0.703 2.731 1.015", "H 0.111 1.565 3.564", "H 0.304 -0.514 2.326", "H 2.267 0.787 2.822", "H -1.711 0.231 -0.931", "H 0.154 0.425 -2.136", "H 0.931 1.771 -2.177", "H 0.909 1.337 0.149", "H 0.118 -2.281 0.917", "H -2.740 1.329 0.818", "H -1.252 1.679 0.499", "H 1.798 -1.372 -0.374", "H 2.092 -0.132 -1.236"], "saddle 5": ["F -1.415 0.050 -2.823", "Si -0.977 1.270 -1.892", "F -0.616 2.414 -2.975", "F -2.282 1.932 -1.242", "N 0.358 1.015 -0.938", "Si 1.507 2.164 -0.331", "O 1.207 -0.800 2.341", "O 1.258 -1.458 -0.130", "O -1.275 0.275 2.242", "O -2.141 -0.622 -0.253", "O -0.702 -2.914 -0.885", "H 0.611 0.022 -0.661", "H 1.621 2.064 1.145", "H 1.053 3.528 -0.693", "H 2.859 1.933 -0.904", "H 1.844 -0.081 2.466", "H 2.126 -1.648 -0.513", "H 1.295 -1.072 1.349", "H -0.361 -0.110 2.337", "H -1.777 -0.082 2.989", "H -1.690 -1.479 -0.429", "H -1.850 -0.354 0.648", "H -0.792 -3.646 -0.258", "H 0.139 -2.400 -0.589"], "intermediate 4": ["F -0.025 2.050 0.127", "Si 0.870 0.842 -0.556", "F 2.017 0.985 0.679", "F -0.351 0.608 -1.723", "N 2.025 1.138 -1.786", "Si 1.768 1.176 -3.498", "O -2.128 1.415 2.114", "O 0.614 -1.300 2.495", "O 0.461 -0.710 0.079", "O -1.903 -1.231 2.395", "O -1.800 -1.764 -0.069", "H 2.976 1.325 -1.473", "H 0.792 2.215 -3.917", "H 1.305 -0.124 -4.046", "H 3.078 1.498 -4.122", "H -1.438 1.625 1.464", "H -0.429 -1.344 2.569", "H 0.938 -2.202 2.635", "H -2.452 -1.222 -0.539", "H 0.663 -0.951 1.090", "H -2.465 -1.724 3.009", "H -1.963 -1.596 0.950", "H -2.067 0.423 2.246", "H -0.485 -1.132 -0.124"], "saddle 6": ["F 1.216 1.204 -0.015", "Si 1.117 0.085 -1.223", "F 2.059 1.083 -2.220", "F 2.344 -0.999 -1.141", "N -0.159 0.078 -2.362", "Si -0.233 0.941 -3.864", "O 0.393 1.873 2.689", "O 1.156 -1.735 2.202", "O 0.179 -1.013 -0.129", "O -0.918 -0.433 3.099", "O -1.960 -0.369 0.899", "H -0.971 -0.499 -2.149", "H 0.813 0.521 -4.830", "H -0.125 2.412 -3.688", "H -1.561 0.641 -4.461", "H -0.114 1.048 2.927", "H 0.358 -1.321 2.670", "H 1.093 -2.688 2.367", "H -2.186 0.553 0.703", "H 0.655 -1.348 0.694", "H -1.495 -0.664 3.840", "H -1.558 -0.385 1.960", "H 0.692 1.704 1.780", "H -0.795 -0.689 0.250"]}, "notes_on_the_results": {"doubts": ["For saddle 1: the surface is so flat that the vibrations don't confirm it as a saddle."]}, "run_times": ["search by a learned potential (OrbMol-v2) plus a model of solvation (24 atoms): 686 s on 32 vCPUs (Intel Xeon).", "convergence of saddles, with the descents to their ends, by B3LYP-D4 in C-PCM water, in PySCF, 15 runs (24 atoms): 266 to 698 s each on 8 vCPUs (AMD EPYC, Intel Xeon).", "relaxation of the lowest candidates by B3LYP-D4 in C-PCM water, in PySCF, 7 runs (24 atoms): 164 to 571 s each on 8 vCPUs (AMD EPYC, Intel Xeon).", "vibrations by B3LYP-D4 in C-PCM water, in PySCF, 12 runs (24 atoms): 483 to 777 s each on 16 vCPUs (AMD EPYC, Intel Xeon).", "def2-TZVPD single points in PySCF, in four functionals in SMD water, and in ωB97M-V also in C-PCM and a vacuum, 24 runs (3 to 24 atoms): 18 to 966 s each on 4 vCPUs (AMD EPYC, Intel Xeon).", "search by a learned potential (OrbMol-v2) plus a model of solvation, 4 runs (3 to 10 atoms): 10 to 213 s each on 4 vCPUs (AMD EPYC).", "relaxation of the lowest candidates by B3LYP-D4 in C-PCM water, in PySCF, 5 runs (3 to 14 atoms): 16 to 163 s each on 4 vCPUs (AMD EPYC).", "vibrations by B3LYP-D4 in C-PCM water, in PySCF, 5 runs (3 to 14 atoms): 7 to 258 s each on 4 vCPUs (AMD EPYC, Intel Xeon).", "search by a learned potential (OrbMol-v2) plus a model of solvation, with no result as it stopped with an error: 64 s on 16 vCPUs (AMD EPYC).", "search by a learned potential (OrbMol-v2) plus a model of solvation (14 atoms): 384 s on 16 vCPUs (AMD EPYC)."]}